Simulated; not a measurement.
{"formula": "Cu3NbTeSe3", "space_group": "R3m", "property": "band gap under pressure", "method": {"name": "r²SCAN, from cells of slightly less and more volume with the shape and atoms relaxed, at 0 K", "program": "dft", "known_error": "In our tests of r²SCAN on nine mostly stiff crystals without moments, the gap's dE/d ln V was on average 1.0 eV from the measured one and its dE/dP 7 meV per GPa, though a soft crystal's error per GPa can be many times that."}, "notes": ["The slopes leave out spin–orbit coupling, which can change them.", "The remaining notes are on the crystal's structure and ground state.", "r²SCAN puts Cu's and Ag's filled d levels too high, so such a compound's gap is typically 0.6 to 1.1 eV too narrow, and can close."], "caution": "Some of these results are doubtful; see the notes after them.", "values": {"gap_slope_with_pressure_meV_per_GPa": -20.3, "gap_slope_with_log_volume_eV": 0.77, "least_direct_gap_slope_with_log_volume_eV": 0.97, "hydrostatic_bulk_modulus_GPa": 37.7}, "structure": {"cell": {"a": 8.19, "c": 9.767}, "sites": [["Cu", "9b", 0.165, 0.835, 0], ["Nb", "3a", 0, 0, 0.1674], ["Te", "3a", 0, 0, 0.4388], ["Se", "9b", 0.1711, 0.8289, 0.7498]], "relaxed_in": "r²SCAN", "starting_structure": "a calculated one from the Open Quantum Materials Database"}, "ground_state": {"method": "r²SCAN", "program": "dft", "energy_above_hull_meV_per_atom": 0, "band_gap_eV": 1.35, "band_gap_with_spin_orbit_eV": 1.29, "magnetic_order": "none"}, "notes_on_the_results": {"notes": ["With 2% less and more volume (steps of 0.02 in ln V), and the shape and atoms relaxed, the pressure changes by +0.79 and −0.72 GPa, which is a bulk modulus of 37.7 GPa. Each 1% of volume changes a by 0.36% and c by 0.29%.", "The r²SCAN gap changes by −17 meV when squeezed and by +14 meV when stretched, so dE/d ln V is 0.77 eV and dE/dP is −20.3 meV per GPa.", "The least direct gap changes by −21 meV when squeezed and by +18 meV when stretched, so its dE/d ln V is 0.97 eV and its dE/dP is −25.6 meV per GPa.", "A slope of under 1 eV in the volume is within the method's error, so even its sign is unsure."]}, "run_times": {"this_property": ["r²SCAN relaxation in a fixed cell, 5 runs (8 atoms, 256 k-points): from 11 s (1 step) to 19 s (5 steps) on 16 vCPUs (AMD EPYC), summing to 74 s.", "r²SCAN single point with band energies, 3 runs (8 atoms, 54 k-points, bands at 27 k-points): 18 to 19 s each on 4 vCPUs (AMD EPYC), summing to 56 s.", "Together these used 23 vCPU-minutes."]}}